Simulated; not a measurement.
{"formula": "Ba2Mn3Sb2O2", "space_group": "I4/mmm", "property": "electric field gradients and quadrupole couplings", "method": {"name": "r²SCAN", "program": "dft", "known_error": "In our tests on 74 crystals, none a known magnet or with a U, 83 quadrupole couplings lay typically 10% from the measured ones, but small ones can be far off, and in four salts with nearly degenerate d orbitals Fe's Mössbauer splittings were mostly 1.6 to 3 times too large."}, "notes": ["The gradients are for atoms at rest. Vzz is the tensor's principal value of largest size. A coupling is the size of eQVzz/h, for the isotope's tabulated quadrupole moment Q (Stone, IAEA, INDC(NDS)-0833, 2021). A site's number counts its element's sites in the structure's order.", "Spin–orbit coupling is left out, which can move the gradients at and beside Sb. In our tests it moved some heavy elements' by next to nothing, and Bi's in Bi₂Se₃ by over half.", "The gradients are those of the magnetic state, whose order, uneven filling of the orbitals or slight distortion can give a site a gradient or an asymmetry that the structure's symmetry forbids. Where it makes a site's atoms differ, the largest is given. An NQR line leaves out the hyperfine field of that order, which would split it.", "The remaining notes are on the crystal's structure and ground state.", "r²SCAN can give a metal moments that are too large, or that the real one lacks, and can choose the wrong order.", "r²SCAN's large moments on Mn made several metals' volumes over 5% too large in our tests."], "caution": "The crystal's structure or ground state is in some doubt; see the notes after the results.", "values": {"sites": {"Ba": {"Vzz_1e21_V_per_m2": -0.16, "asymmetry": 0.25, "isotope": "137Ba", "quadrupole_coupling_size_MHz": 0.926, "highest_NQR_line_MHz": 0.468}, "Mn1": {"Vzz_1e21_V_per_m2": 12.0, "asymmetry": 0.0, "isotope": "55Mn", "quadrupole_coupling_size_MHz": 95.8, "highest_NQR_line_MHz": 28.8}, "Mn2": {"Vzz_1e21_V_per_m2": 0.55, "asymmetry": 0.11, "isotope": "55Mn", "quadrupole_coupling_size_MHz": 4.43, "highest_NQR_line_MHz": 1.32}, "Sb": {"Vzz_1e21_V_per_m2": 2.1, "asymmetry": 0.21, "Vzz_axis": "along c", "isotope": "121Sb", "quadrupole_coupling_size_MHz": 27.6, "highest_NQR_line_MHz": 8.2}, "O": {"Vzz_1e21_V_per_m2": 4.8, "asymmetry": 0.58, "isotope": "17O", "quadrupole_coupling_size_MHz": 2.97, "highest_NQR_line_MHz": 0.842}}}, "structure": {"cell": {"a": 4.338, "c": 20.978}, "sites": [["Ba", "4e", 0, 0, 0.4176], ["Mn", "2a", 0, 0, 0], ["Mn", "4d", 0, 0.5, 0.25], ["Sb", "4e", 0, 0, 0.1706], ["O", "4c", 0, 0.5, 0]], "relaxed_in": "r²SCAN", "starting_structure": "a calculated one from the Materials Project"}, "ground_state": {"method": "r²SCAN", "program": "dft", "energy_above_hull_meV_per_atom": 7, "magnetic_order": "antiferromagnetic"}, "notes_on_the_results": {"notes": ["By Löwdin's projections, Sb's p orbital along the axis of Vzz holds 1.42 electrons, and the two across it 1.40 each on average. These counts move charge from anions to cations, so they compare only between sites with like neighbours, and to about 0.03 electron. So small an imbalance says little about the gradient.", "At Ba, Mn1, Mn2 and O, a coarser mesh of k-points may change the gradient by up to a quarter, or by 0.04 × 10²¹ V/m² where it is small.", "The remaining notes are on the crystal's structure and ground state.", "In its magnetic order, a distortion shifts atoms by up to 0.01 Å, which is averaged out in the structure that is given.", "The ground state's bands, in r²SCAN, touch or overlap only slightly, and that functional can close a real gap."]}, "run_times": {"this_property": ["r²SCAN single point with electric field gradients, 2 runs (18 atoms, spin-polarised): 19 s (252 k-points) and 73 s (484 k-points) on 16 vCPUs (AMD EPYC).", "r²SCAN single point (18 atoms, 252 k-points, spin-polarised): 24 s on 16 vCPUs (AMD EPYC).", "Together these used 31 vCPU-minutes."]}}